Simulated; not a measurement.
{"formula": "Cr2F5", "space_group": "C2/c", "property": "barrier to an ion's migration", "of": {"ion": "F", "charge": -1, "mechanism": "vacancy", "path": "the easiest"}, "method": {"name": "r²SCAN+U (U = 1 eV on Cr) in a supercell, on paths from nudged elastic bands in the learned potential PET-OMat", "program": "The DFT code, with UPET 0.3.1 and ASE 3.30 for the paths", "known_error": "For halide vacancies in seven simple salts in our tests, plain r²SCAN missed measured barriers by about 0.15 eV on average, and made the fluorides' too low; none of those tests was on a magnet."}, "notes": ["The remaining notes are on the crystal's structure and ground state.", "In our tests on five chlorides and bromides, the gap in r²SCAN with a U was up to 1.5 eV too narrow. We have tested no fluoride, whose gap may be several eV too narrow.", "r²SCAN+U can choose the wrong magnetic order, or give one to a crystal that really has none."], "caution": "The crystal's structure or ground state is in some doubt; see the notes after the results.", "values": {"barrier_eV": null}, "structure": {"cell": {"a": 7.809, "b": 7.456, "c": 7.131, "beta": 120.53}, "sites": [["Cr", "4c", 0.25, 0.25, 0], ["Cr", "4d", 0.25, 0.25, 0.5], ["F", "4e", 0, 0.1842, 0.25], ["F", "8f", 0.1326, 0.2232, 0.6787], ["F", "8f", 0.1811, 0.4957, 0.4603]], "relaxed_in": "r²SCAN+U (U = 1 eV on Cr)", "starting_structure": "a measured one from the Crystallography Open Database"}, "ground_state": {"method": "r²SCAN+U", "program": "dft", "energy_above_hull_meV_per_atom": 10, "magnetic_order": "antiferromagnetic"}, "notes_on_the_results": {"notes": ["No barrier is given, since with the charge of F as a simple ion, the vacancy's supercell has no gap left, so either that isn't its charge or the supercell is too small.", "The search ran in the learned potential PET-OMat, in a supercell of 56 atoms that repeats every 7.8 Å, with the crystal's lattice held. The vacancy is made by removing F⁻, against a uniform background charge.", "As the potential relaxes it, without DFT, the vacancy is lowest at F2. It is 0.02 eV higher at F3 and 0.13 eV higher at F1. In r²SCAN+U, with the potential's correction for the cell's size, F3 is the lowest, and F2 is 0.06 eV higher and F1 is 0.39 eV higher.", "Energies are counted from the vacancy's lowest form, and the potential's values, with the same correction for the cell's size, are in brackets. Those values and all of the potential's other figures below come from structures that the potential relaxed and DFT didn't. The potential's figures are counted from its own lowest form, which it puts 0.02 eV below the one that is lowest in r²SCAN+U. The vacancy's hop calculated in r²SCAN+U is one from F1 to F1, of 3.84 Å, with its saddle at 0.64 eV (0.57).", "The potential's own energies, on structures that it relaxed and DFT didn't, give 0.57 eV. Taken as they stand, DFT's give a path along [101] at 0.64 eV, which includes −0.03 eV for the cell's size, from structures that the potential relaxed and DFT didn't. That figure fails a check, so it may be far off, and doesn't count as a value.", "In the supercell the potential has 0.61 eV for the saddle that limits its own easiest path, and on the same structures, with no atom moved, a second potential, MACE-MPA-0, has 0.57 eV.", "The remaining notes are on the crystal's structure and ground state.", "The lowest calculated mixture of competing phases rests on the fitted energy of Cr, with which that metal's compounds are usually off by 0.1 eV for each of its atoms, and seldom by over 0.3. Alloys and other metal-rich compounds of Cr are left out in r²SCAN+U, and one of them might lower the mixture.", "In rougher runs, whose k-points may differ, another magnetic order lies only 0.6 meV per Cr above the one that is given, and has a gap in r²SCAN+U that is about 0.4 eV wider."]}, "run_times": {"this_property": ["The learned potential PET-OMat, relaxations and nudged elastic bands for a vacancy's hops, then single points of the smaller cell in MACE-MPA-0 (55 atoms, at least 14 paths, minima and saddles relaxed again with 279 atoms): 94 min on 16 vCPUs (AMD EPYC).", "The learned potential PET-OMat, finite-difference Hessian to precondition DFT's steps, 4 runs (55 atoms): 50 to 52 s each on 4 vCPUs (AMD EPYC), summing to 3.4 min.", "r²SCAN+U single point, 18 runs (55 atoms, 1 k-point, spin-polarised, charged cell): 29 to 40 s each on 4 vCPUs (AMD EPYC), summing to 10 min.", "Together these used 26 vCPU-hours."]}}